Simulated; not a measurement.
{"formula": "LaY5Au6", "space_group": "Cmmm", "property": "Mössbauer parameters", "of": {"nucleus": "197Au"}, "method": {"name": "r²SCAN", "program": "dft", "known_error": "Those of linear gold(I) were 11 to 38% too small, and those of square-planar gold(III) up to 1.9 mm/s off, most of all where the measured one is near zero."}, "notes": ["Spin–orbit coupling is left out, which can move the gradients at and beside Au. In our tests it moved some heavy elements' by next to nothing, and Bi's in Bi₂Se₃ by over half.", "The line was fitted to shifts from −1.47 to +2.45 mm/s, so one outside that range may be further off."], "caution": "Some of these results are doubtful; see the notes after them.", "values": {"sites": {"Au1": {"isomer_shift_mm_per_s": null, "quadrupole_splitting_mm_per_s": 0.71, "Vzz_1e21_V_per_m2": 6.72, "asymmetry": 0.0, "Vzz_axis": "along a"}, "Au2": {"isomer_shift_mm_per_s": null, "quadrupole_splitting_mm_per_s": 0.46, "Vzz_1e21_V_per_m2": 4.36, "asymmetry": 0.08, "Vzz_axis": "along its bonds to La and Y"}}}, "structure": {"cell": {"a": 5.103, "b": 15.405, "c": 7.234}, "sites": [["La", "2a", 0, 0, 0], ["Y", "2d", 0, 0, 0.5], ["Y", "4i", 0, 0.3322, 0], ["Y", "4j", 0, 0.3343, 0.5], ["Au", "4l", 0, 0.5, 0.2674], ["Au", "8n", 0, 0.173, 0.2551]], "relaxed_in": "r²SCAN", "starting_structure": "a calculated one from the Alexandria database"}, "ground_state": {"method": "r²SCAN", "program": "dft", "energy_above_hull_meV_per_atom": 55, "magnetic_order": "none"}, "notes_on_the_results": {"notes": ["The parameters are for atoms at rest. Velocities are for the γ ray of 77.3 keV. The splitting has the sign of eQVzz, for the ground level's tabulated quadrupole moment Q of +547 mb (Stone, IAEA, INDC(NDS)-0833, 2021). A site's number counts its element's sites in the structure's order.", "At Au1 the isomer shift comes out as +6.33 mm/s.", "At Au1, a coarser mesh of k-points changes the quadrupole splitting by 0.10 mm/s.", "At Au2 the isomer shift comes out as +5.93 mm/s.", "At Au2, a coarser mesh of k-points changes the quadrupole splitting by 0.10 mm/s.", "By Löwdin's projections in the DFT code, Au1's d orbitals hold 9.59 electrons, and dxy + dx²−y² − (dxz + dyz)/2 − dz² is +0.01, with z along the axis of Vzz; Au2's d orbitals hold 9.60 electrons, and dxy + dx²−y² − (dxz + dyz)/2 − dz² is 0.00, with z along the axis of Vzz. These counts move charge from anions to cations, so they compare only between sites with like neighbours, and to about 0.03 electron. A positive imbalance makes Vzz more positive, but uneven p orbitals, which aren't counted, often outweigh it.", "The isomer shift is against a source in Pt, from the density at the nucleus by a straight line that is fitted to the measured shifts of 12 sites. It misses those by nearly a fifth of their range, so the shift isn't given as a value."]}, "run_times": {"this_property": ["r²SCAN single point with electric field gradients (12 atoms, 648 k-points): 1.8 min on 4 vCPUs (Intel Xeon).", "r²SCAN single point with electric field gradients on a coarser k-mesh as a check (12 atoms, 320 k-points): 88 s on 4 vCPUs (Intel Xeon).", "r²SCAN single point (12 atoms, 320 k-points): 17 s on 16 vCPUs (AMD EPYC).", "Together these used 18 vCPU-minutes."]}}